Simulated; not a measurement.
{"formula": "Ca5Sn2As6", "space_group": "Pbam", "property": "doping limits", "method": {"name": "r²SCAN+rVV10 supercells of the charged native defects, at one k-point, corrected for their size, and set against HSE06's band edges", "program": "VASP 6.6.1, with our DFT code for the band edges and the permittivity, and pydefect 0.10.1 for the correction", "known_error": "Where two crystals' limits differed by 0.75 eV or more, the one with the lower value had reached the higher measured carrier density in 26 of 26 p-type pairs, mostly against three oxides, and 36 of 47 n-type ones, and in wide gaps the limits can be too hopeful by 0.7 eV or more."}, "notes": ["The limits are from vacancies of Ca, Sn and As; interstitial Ca, Sn and As; the antisites As on Ca, As on Sn, Ca on As, Sn on Ca, Ca on Sn and Sn on As. Net charges are in brackets, with any spin. With its electrons paired, each is taken at its usual charges, or, if it has none, at growing charges of both signs, up to one that is too great for it, and beyond 4 only as far as its ions' full charges lead. Unpaired electrons are tried where one of those states has a level for them. A listed state needn't be the defect's stable one anywhere in the gap, and at a high charge may include carriers that the host traps beside it. The supercell has 78 atoms, and its images lie 11.8 Å apart. There, at one mean-value k-point, away from Γ, VASP relaxed 127 defect structures with PBEsol, and then, with r²SCAN+rVV10, each defect's best at each charge that it held. A relaxation stops, often at its first step in the second functional, once it is predicted to gain under 4 meV more in the first or 8 meV in the second, and that gain is counted. One that runs out of steps may have up to 50 meV left. The size correction (after Kumagai and Oba) uses a static permittivity of 18 to 21 by axis.", "A limit is the Fermi level at which the first of these native defects costs nothing, and says nothing of whether a dopant dissolves or is shallow."], "caution": "The crystal's structure or ground state is in some doubt; see the notes after the results.", "values": {"host_band_gap_eV": 0.8, "p_type_limit_above_valence_band_eV": -0.5, "n_type_limit_below_conduction_band_eV": -0.36, "growth_for_these_limits": "the best for each doping"}, "structure": {"cell": {"a": 11.806, "b": 13.577, "c": 4.124}, "sites": [["Ca", "2a", 0, 0, 0], ["Ca", "4g", 0.1234, 0.2396, 0], ["Ca", "4g", 0.128, 0.5656, 0], ["Sn", "4h", 0.2141, 0.8927, 0.5], ["As", "4g", 0.1259, 0.7982, 0], ["As", "4h", 0.0674, 0.3877, 0.5], ["As", "4h", 0.1693, 0.0808, 0.5]], "relaxed_in": "r²SCAN+rVV10", "starting_structure": "a calculated one from the Materials Project"}, "ground_state": {"method": "r²SCAN+rVV10", "program": "our DFT code", "energy_above_hull_meV_per_atom": 0, "magnetic_order": "none"}, "notes_on_the_results": {"notes": ["Aligned by the mean electrostatic potential, HSE06's valence-band top lies 0.14 eV below r²SCAN+rVV10's, and its conduction-band bottom 0.13 eV above r²SCAN+rVV10's, whose gap is 0.53 eV with the supercell's settings. These values leave out spin–orbit coupling, which hardly changes the ground state's gap. The chemical potentials are bounded by the crystal's competing phases, calculated in our DFT code with r²SCAN+rVV10 at 0 K. Any lower form of its own formula is ignored.", "p-type limit: −0.50 eV, counted from the valence-band top into the gap, and so inside the band. Only with the Fermi level there would the As vacancy (+) and Sn on Ca (2+) cost nothing. This is in the growth that favours p-type doping most, with chemical potentials, counted from the elements at 0 K, of −2.53 eV for Ca, −0.31 eV for Sn and −0.08 eV for As, in equilibrium with solid CaAs₃ from the Materials Project.", "In that growth, with the Fermi level at the valence-band top, the formation energies, in the order in which the donors would pin it, are 0.50 eV for the As vacancy (+), 1.00 eV for Sn on Ca (2+), 0.62 eV for As on Sn (+), 2.03 eV for the As vacancy (3+), 0.73 eV for As on Ca (+), 2.21 eV for interstitial As (3+), 3.26 eV for interstitial Sn (4+), 0.84 eV for Sn on Ca (+, spin 1/2), 1.81 eV for interstitial As (2+, spin 1/2), 2.85 eV for Ca on As (3+), 3.15 eV for interstitial Sn (3+, spin 1/2), 5.40 eV for Ca on As (5+), 2.33 eV for interstitial Ca (2+), 4.74 eV for Ca on As (4+, spin 1/2), 2.88 eV for interstitial Sn (2+), 1.61 eV for interstitial As (+), 3.76 eV for Ca on As (2+, spin 1/2), 2.78 eV for interstitial Sn (+, spin 1/2) and 3.54 eV for Ca on As (+). Where a defect costs more at a greater charge, by these energies it never takes that charge with the Fermi level in the gap. Around the As vacancy (+), its nearest Sn (at first 2.58 Å away) moves about 0.4 Å inwards, and its 2 nearest Ca (at first 2.96 Å away) move about 0.1 Å outwards.", "n-type limit: −0.36 eV, counted from the conduction-band bottom into the gap, and so inside the band. Only with the Fermi level there would the Ca vacancy (2−) and Ca on Sn (2−) cost nothing. This is in the growth that favours n-type doping most, with chemical potentials, counted from the elements at 0 K, of −2.05 eV for Ca, 0.00 eV for Sn and −0.58 eV for As, in equilibrium with elemental Sn.", "In that growth, with the Fermi level at the conduction-band bottom, the formation energies, in the order in which the acceptors would pin it, are 0.71 eV for the Ca vacancy (2−), 0.71 eV for Ca on Sn (2−), 1.51 eV for the Sn vacancy (4−), 0.43 eV for Sn on As (−), 1.43 eV for the Sn vacancy (3−, spin 1/2), 0.61 eV for the As vacancy (−), 3.56 eV for As on Ca (4−, spin 1/2), 4.49 eV for As on Ca (5−), 2.73 eV for As on Ca (3−), 3.88 eV for interstitial As (3−), 2.68 eV for As on Ca (2−, spin 1/2), 1.35 eV for interstitial As (−), 4.11 eV for Ca on As (3−), 2.14 eV for As on Ca (−) and 3.06 eV for Ca on As (−). Where a defect costs more at a greater charge, by these energies it never takes that charge with the Fermi level in the gap. Around the Ca vacancy (2−), its 7 nearest As (at first 3.16 to 3.26 Å away) move about 0.1 Å outwards, its 2 nearest Ca (at first 3.51 to 3.77 Å away) move by 0.2 to 0.5 Å inwards, and its 2 nearest Sn (at first 3.64 Å away) move about 0.1 Å inwards.", "The As vacancy (2+), As on Ca (3+) and As on Ca (2+) are left out, since each doesn't hold that charge here, and takes electrons from the valence band or from distant atoms. The As vacancy (3−), the As vacancy (2−), interstitial As (2−) and Ca on As (2−) are left out, since each doesn't hold that charge here, and gives electrons to the conduction band or to distant atoms. Whether a defect holds a charge was tested only in PBEsol or r²SCAN, so a state that is left out might be held with the Fermi level between r²SCAN's band edge and HSE06's. Both limits lie beyond r²SCAN's own band edges, so such a state could pin the Fermi level sooner. A hole or an electron in a wide orbital that is made of a band's own states is taken to move with that band's edge from r²SCAN to HSE06. The formation energies above include that change, which is 0.28 eV for interstitial As (+), 0.28 eV for interstitial Sn (2+), 0.14 eV for Ca on As (2+, spin 1/2), 0.28 eV for Sn on Ca (2+), 0.14 eV for Sn on Ca (+, spin 1/2), 0.27 eV for As on Ca (5−), 0.13 eV for As on Ca (4−, spin 1/2) and 0.27 eV for Ca on As (3−).", "The remaining notes are on the crystal's structure and ground state.", "At its size, the gap in r²SCAN+rVV10 is typically 20 to 40% too narrow, by our tests, and can be under half the real one."]}, "run_times": {"this_property": ["Our DFT code, r²SCAN single point (26 atoms, 20 k-points): 49 s on 4 vCPUs (AMD EPYC).", "Our DFT code, r²SCAN single point (26 atoms, 72 k-points): 22 s on 16 vCPUs (AMD EPYC).", "Our DFT code, r²SCAN single point with band energies, 2 runs (26 atoms, 40 k-points): 20 s (bands at 21 k-points) and 45 s (bands at 75 k-points) on 16 vCPUs (AMD EPYC).", "Our DFT code, HSE06 single point with band energies (26 atoms, 24 k-points, bands at 7 k-points): 7.2 min on 32 vCPUs (AMD EPYC).", "Our DFT code, r²SCAN single point with band energies (26 atoms, 32 k-points, bands at 4 k-points): 47 s on 4 vCPUs (AMD EPYC).", "Our DFT code, r²SCAN DFPT Γ-point phonons, permittivity and Born charges with their ground state (26 atoms, 72 k-points, further k-points of its own for the field's response): 9.7 min on 16 vCPUs (AMD EPYC).", "pydefect, finite-size charge corrections, 163 runs: 2 to 4 s each on 4 vCPUs, summing to 6.8 min.", "Its runs, timed or not, include those on the perfect crystal, and any on an element, but not those behind its hull of competing phases."]}}